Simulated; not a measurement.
{"series": "A molecule breaks one of a surface atom's bonds (the etchant: H₂O; the surface: Si(100)-(2×1), with one NH₂ and one H on each dimer, and every NH₂ on the same side of the row; the site: 1; the bond: to *Si (a back bond); the atom's end groups: (NH₂); the atom's bonds to the solid: 3)", "what_changes": "the proton's relay", "about": "These values are gathered from the members' own records, and the series may have further members that aren't given here. A pair of members is compared in the methods that have both. The methods disagree on it if two put it in opposite orders, each by more than any stated margin, and it's otherwise too close to tell if one is within that margin. Signs are counted likewise. A percentage is null where the mean size is within the margin. Agreement between methods doesn't show that they're right.", "quantities": [{"quantity": "the adsorption energy, in eV", "methods_and_checks": [{"for": ["H₂O"], "about": "Plane-wave PAW DFT on slabs in VASP 6.6.1, with no zero-point terms. A learned potential proposed the structures, r²SCAN+rVV10 converged them, and any other method is a single point on those. Where 17 saddles from the same search were set against experiments, mostly for small molecules on silicon and metals, r²SCAN+rVV10's energy from the gas was off by 0.38 eV on average (70% of their mean size), and too low in 16. Against seven measured activation energies of eliminations from silanes, halodisilanes and germanes in the gas, r²SCAN+rVV10 with zero-point terms was off by 0.18 eV on average (8%), and missed our mark on the changes between like reactions (0.28 eV off, or about 100% of their mean size). On those molecules ωB97M-V (7%) and CCSD(T) (5%) met our marks. The highest step of one atom's removal didn't predict the measured activation energies of eight whole etches of Si and SiO₂, and missed our mark. Three of those, all by halogens or their atoms, had a stage for which no path to a stable product was found, and the other five were off by 0.8 eV on average (about 80%). These checks, and any counts of repeated searches, are from calculations in our DFT code, another code. The quickest 26 of 28 steps that were searched afresh in both codes had the same sort of outcome, though in one a search found only a part of the path. Their r²SCAN+rVV10 barriers and other energies differed by a mean 0.018 eV (under 2%), and by at most 0.05 eV but for two reaction energies (0.13 and 0.28 eV), whose searches probably found different products. The other 2 weren't compared. RPBE has no dispersion term, so can put a state that dispersion binds, as it does a large adsorbed molecule, far too high. The methods' agreement is therefore also counted without it. A value “on a cluster” is a hybrid's on the slab, corrected to the named method on a cluster that is cut from it, and so isn't independent of that hybrid's."}, {"for": ["none"], "about": "Plane-wave PAW DFT on slabs in VASP 6.6.1, with no zero-point terms. A learned potential proposed the structures, r²SCAN+rVV10 converged them, and any other method is a single point on those. Where 17 saddles from the same search were set against experiments, mostly for small molecules on silicon and metals, r²SCAN+rVV10's energy from the gas was off by 0.38 eV on average (70% of their mean size), and too low in 16. Against seven measured activation energies of eliminations from silanes, halodisilanes and germanes in the gas, r²SCAN+rVV10 with zero-point terms was off by 0.18 eV on average (8%), and missed our mark on the changes between like reactions (0.28 eV off, or about 100% of their mean size). On those molecules ωB97M-V (7%) and CCSD(T) (5%) met our marks. The highest step of one atom's removal didn't predict the measured activation energies of eight whole etches of Si and SiO₂, and missed our mark. Three of those, all by halogens or their atoms, had a stage for which no path to a stable product was found, and the other five were off by 0.8 eV on average (about 80%). These checks, and any counts of repeated searches, are from calculations in our DFT code, another code. The quickest 26 of 28 steps that were searched afresh in both codes had the same sort of outcome, though in one a search found only a part of the path. Their r²SCAN+rVV10 barriers and other energies differed by a mean 0.018 eV (under 2%), and by at most 0.05 eV but for two reaction energies (0.13 and 0.28 eV), whose searches probably found different products. The other 2 weren't compared. RPBE has no dispersion term, so can put a state that dispersion binds, as it does a large adsorbed molecule, far too high. The methods' agreement is therefore also counted without it."}], "members": [{"member": "H₂O", "r²SCAN+rVV10": -1.17, "HSE06-D3(BJ)": -1.1, "rev-vdW-DF2": -1.1, "RPBE": -0.3, "ωB97M-V on a cluster": -1.07}, {"member": "none", "r²SCAN+rVV10": -0.56, "HSE06-D3(BJ)": -0.53, "rev-vdW-DF2": -0.52, "RPBE": -0.1}], "agreement": {"margin": 0.03, "all methods but RPBE and ωB97M-V on a cluster": {"on_each_member's_sign": {"agree": 2, "disagree": 0}, "on_each_pair's_order": {"agree": 1, "disagree": 0}}, "all methods": {"on_each_member's_sign": {"agree": 2, "disagree": 0}, "on_each_pair's_order": {"agree": 1, "disagree": 0}}, "HSE06-D3(BJ) against r²SCAN+rVV10": {"on_each_member's_sign": {"agree": 2, "disagree": 0}, "on_each_pair's_order": {"agree": 1, "disagree": 0}, "mean_difference": 0.05, "mean_absolute_difference_as_percent_of_the_mean_size": 5.8, "mean_absolute_difference_in_changes_between_members_as_percent_of_their_mean_size": 6.6}, "rev-vdW-DF2 against r²SCAN+rVV10": {"on_each_member's_sign": {"agree": 2, "disagree": 0}, "on_each_pair's_order": {"agree": 1, "disagree": 0}, "mean_difference": 0.055, "mean_absolute_difference_as_percent_of_the_mean_size": 6.4, "mean_absolute_difference_in_changes_between_members_as_percent_of_their_mean_size": 4.9}, "RPBE against r²SCAN+rVV10": {"on_each_member's_sign": {"agree": 2, "disagree": 0}, "on_each_pair's_order": {"agree": 1, "disagree": 0}, "mean_difference": 0.665, "mean_absolute_difference_as_percent_of_the_mean_size": 76.9, "mean_absolute_difference_in_changes_between_members_as_percent_of_their_mean_size": 67.2}}}, {"quantity": "the reaction energy, in eV", "methods_and_checks": [{"for": ["H₂O"], "about": "Plane-wave PAW DFT on slabs in VASP 6.6.1, with no zero-point terms. A learned potential proposed the structures, r²SCAN+rVV10 converged them, and any other method is a single point on those. Where 17 saddles from the same search were set against experiments, mostly for small molecules on silicon and metals, r²SCAN+rVV10's energy from the gas was off by 0.38 eV on average (70% of their mean size), and too low in 16. Against seven measured activation energies of eliminations from silanes, halodisilanes and germanes in the gas, r²SCAN+rVV10 with zero-point terms was off by 0.18 eV on average (8%), and missed our mark on the changes between like reactions (0.28 eV off, or about 100% of their mean size). On those molecules ωB97M-V (7%) and CCSD(T) (5%) met our marks. The highest step of one atom's removal didn't predict the measured activation energies of eight whole etches of Si and SiO₂, and missed our mark. Three of those, all by halogens or their atoms, had a stage for which no path to a stable product was found, and the other five were off by 0.8 eV on average (about 80%). These checks, and any counts of repeated searches, are from calculations in our DFT code, another code. The quickest 26 of 28 steps that were searched afresh in both codes had the same sort of outcome, though in one a search found only a part of the path. Their r²SCAN+rVV10 barriers and other energies differed by a mean 0.018 eV (under 2%), and by at most 0.05 eV but for two reaction energies (0.13 and 0.28 eV), whose searches probably found different products. The other 2 weren't compared. RPBE has no dispersion term, so can put a state that dispersion binds, as it does a large adsorbed molecule, far too high. The methods' agreement is therefore also counted without it. A value “on a cluster” is a hybrid's on the slab, corrected to the named method on a cluster that is cut from it, and so isn't independent of that hybrid's. A relay comes back unchanged, so it can't change this energy. Any differences here only show which forms of the surface and the product each case's search found."}, {"for": ["none"], "about": "Plane-wave PAW DFT on slabs in VASP 6.6.1, with no zero-point terms. A learned potential proposed the structures, r²SCAN+rVV10 converged them, and any other method is a single point on those. Where 17 saddles from the same search were set against experiments, mostly for small molecules on silicon and metals, r²SCAN+rVV10's energy from the gas was off by 0.38 eV on average (70% of their mean size), and too low in 16. Against seven measured activation energies of eliminations from silanes, halodisilanes and germanes in the gas, r²SCAN+rVV10 with zero-point terms was off by 0.18 eV on average (8%), and missed our mark on the changes between like reactions (0.28 eV off, or about 100% of their mean size). On those molecules ωB97M-V (7%) and CCSD(T) (5%) met our marks. The highest step of one atom's removal didn't predict the measured activation energies of eight whole etches of Si and SiO₂, and missed our mark. Three of those, all by halogens or their atoms, had a stage for which no path to a stable product was found, and the other five were off by 0.8 eV on average (about 80%). These checks, and any counts of repeated searches, are from calculations in our DFT code, another code. The quickest 26 of 28 steps that were searched afresh in both codes had the same sort of outcome, though in one a search found only a part of the path. Their r²SCAN+rVV10 barriers and other energies differed by a mean 0.018 eV (under 2%), and by at most 0.05 eV but for two reaction energies (0.13 and 0.28 eV), whose searches probably found different products. The other 2 weren't compared. RPBE has no dispersion term, so can put a state that dispersion binds, as it does a large adsorbed molecule, far too high. The methods' agreement is therefore also counted without it. A relay comes back unchanged, so it can't change this energy. Any differences here only show which forms of the surface and the product each case's search found."}], "members": [{"member": "H₂O", "note": "It's to the lowest product found, which is at another bond or site than the path. The path's own is -0.39 eV in r²SCAN+rVV10.", "r²SCAN+rVV10": -0.53, "HSE06-D3(BJ)": -0.33, "rev-vdW-DF2": -0.43, "RPBE": 0.15}, {"member": "none", "note": "It's to the lowest product found. The first search's product gives -0.44 eV in r²SCAN+rVV10. ", "r²SCAN+rVV10": -0.53, "HSE06-D3(BJ)": -0.33, "rev-vdW-DF2": -0.43, "RPBE": 0.15}], "agreement": {"margin": 0.03, "all methods but RPBE": {"on_each_member's_sign": {"agree": 2, "disagree": 0}, "on_each_pair's_order": {"agree": 0, "disagree": 0, "too_close_to_tell": 1}}, "all methods": {"on_each_member's_sign": {"agree": 0, "disagree": 2}, "on_each_pair's_order": {"agree": 0, "disagree": 0, "too_close_to_tell": 1}}, "HSE06-D3(BJ) against r²SCAN+rVV10": {"on_each_member's_sign": {"agree": 2, "disagree": 0}, "on_each_pair's_order": {"agree": 0, "disagree": 0, "too_close_to_tell": 1}, "mean_difference": 0.2, "mean_absolute_difference_as_percent_of_the_mean_size": 37.7, "mean_absolute_difference_in_changes_between_members_as_percent_of_their_mean_size": null}, "rev-vdW-DF2 against r²SCAN+rVV10": {"on_each_member's_sign": {"agree": 2, "disagree": 0}, "on_each_pair's_order": {"agree": 0, "disagree": 0, "too_close_to_tell": 1}, "mean_difference": 0.1, "mean_absolute_difference_as_percent_of_the_mean_size": 18.9, "mean_absolute_difference_in_changes_between_members_as_percent_of_their_mean_size": null}, "RPBE against r²SCAN+rVV10": {"on_each_member's_sign": {"agree": 0, "disagree": 2}, "on_each_pair's_order": {"agree": 0, "disagree": 0, "too_close_to_tell": 1}, "mean_difference": 0.68, "mean_absolute_difference_as_percent_of_the_mean_size": 128.3, "mean_absolute_difference_in_changes_between_members_as_percent_of_their_mean_size": null}}}]}